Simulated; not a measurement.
{"formula": "Rb4TlLa3S8", "space_group": "R-3m", "property": "spin–orbit splittings at the band edges", "method": {"name": "r²SCAN with spin–orbit coupling", "program": "dft", "known_error": "In our tests on 11 semiconductors with no atom heavier than tellurium, r²SCAN's split-off energies were typically 5% under the measured ones (in Carrier and Wei, arXiv:cond-mat/0403409), while its gaps are usually too narrow, and its spin splittings have had only one test against measurement (Sakano et al., arXiv:1205.3005)."}, "notes": ["The bands, and so the gap, were made self-consistent with spin–orbit coupling, with no atom moved.", "The crystal has an inversion, which with time reversal keeps every level twofold, so no band's spins are split.", "The remaining notes are on the crystal's structure and ground state.", "Without spin–orbit coupling, a narrow gap in r²SCAN+rVV10 of a compound of Sb, Te, Hg or Tl can be too wide as well as too narrow."], "structure": {"cell": {"a": 8.45, "c": 22.925}, "sites": [["Rb", "3a", 0, 0, 0], ["Rb", "9e", 0.5, 0, 0], ["Tl", "3b", 0, 0, 0.5], ["La", "9d", 0.5, 0, 0.5], ["S", "6c", 0, 0, 0.2339], ["S", "18h", 0.1622, 0.8378, 0.5671]], "relaxed_in": "r²SCAN+rVV10", "starting_structure": "a calculated one from the Alexandria database"}, "values": {"r²SCAN_gap_without_the_coupling_eV": 0.75, "r²SCAN_gap_with_the_coupling_eV": 0.73, "valence_top_at": "Γ", "conduction_bottom_at": "Γ", "valence_spin_splitting_meV": 0, "valence_spin_splitting_coefficient_α_eV_Å": 0, "conduction_spin_splitting_meV": 0, "conduction_spin_splitting_coefficient_α_eV_Å": 0}, "ground_state": {"method": "r²SCAN+rVV10", "program": "dft", "energy_above_hull_meV_per_atom": 54, "magnetic_order": "none"}, "notes_on_the_results": {"notes": ["Without the coupling, neither edge is a threefold level that lies clear of the other bands, so no split-off energy is given."]}, "run_times": {"this_property": ["r²SCAN single point, 2 runs (16 atoms): 10 s (25 k-points) and 25 s (108 k-points) on 4 vCPUs (Intel Xeon).", "r²SCAN single point with band energies, 2 runs (16 atoms, 4×4×4 k-mesh): 8 s (bands at 19 k-points) and 15 s (bands at 50 k-points) on 16 vCPUs (Intel Xeon).", "r²SCAN+SOC single point with band energies (16 atoms, 50 k-points, with a search for the band edges over many further k-points): 29 s on 16 vCPUs (Intel Xeon).", "Together these used 16 vCPU-minutes."]}}